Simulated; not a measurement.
{"formula": "FeRh3", "space_group": "P6_3/mmc", "property": "electric field gradients and quadrupole couplings", "method": {"name": "r²SCAN", "program": "dft", "known_error": "In our tests on 74 crystals, none a known magnet or with a U, 83 quadrupole couplings lay typically 10% from the measured ones, but small ones can be far off, and in four salts with nearly degenerate d orbitals Fe's Mössbauer splittings were mostly 1.6 to 3 times too large."}, "notes": ["The gradients are for atoms at rest. Vzz is the tensor's principal value of largest size.", "The remaining notes are on the crystal's structure and ground state.", "r²SCAN puts the magnetic metals Cr, Fe and Co too low in energy beside many of their compounds, so one that has been made can seem unstable, most of all where that element is among its competing phases.", "r²SCAN can give a metal moments that are too large, or that the real one lacks, and can choose the wrong order."], "caution": "Some of these results are doubtful; see the notes after them.", "values": {"sites": {"Fe": {"Vzz_1e21_V_per_m2": 0.31, "asymmetry": 0.99}, "Rh": {"Vzz_1e21_V_per_m2": -1.01, "asymmetry": 0.69}}}, "structure": {"cell": {"a": 5.366, "c": 4.317}, "sites": [["Fe", "2c", "1/3", "2/3", 0.25], ["Rh", "6h", 0.832, 0.664, 0.25]], "relaxed_in": "r²SCAN", "starting_structure": "a calculated one from the Materials Project"}, "ground_state": {"method": "r²SCAN", "program": "dft", "energy_above_hull_meV_per_atom": 20, "magnetic_order": "antiferromagnetic"}, "notes_on_the_results": {"notes": ["At Fe, a coarser mesh of k-points changes the gradient by 9%.", "By Löwdin's projections, Fe's d orbitals hold 6.42 electrons, and dxy + dx²−y² − (dxz + dyz)/2 − dz² is 0.00, with z along the axis of Vzz. These counts move charge from anions to cations, so they compare only between sites with like neighbours, and to about 0.03 electron. A positive imbalance makes Vzz more positive, but uneven p orbitals, which aren't counted, often outweigh it.", "At Rh, a coarser mesh of k-points may change the gradient by up to a quarter, or by 0.04 × 10²¹ V/m² where it is small.", "The gradients are those of the magnetic state, whose order, uneven filling of the orbitals or slight distortion can give a site a gradient or an asymmetry that the structure's symmetry forbids. Where it makes a site's atoms differ, the largest is given. Vzz runs from −1.01 to +0.98 at Rh.", "Where the asymmetry is near 1, Vzz's sign and axis say little."]}, "run_times": {"this_property": ["r²SCAN single point with electric field gradients, 2 runs (32 atoms, spin-polarised): 69 s (126 k-points) and 97 s (240 k-points) on 16 vCPUs (AMD EPYC).", "r²SCAN single point (32 atoms, 432 k-points, spin-polarised): 6.7 min on 16 vCPUs (AMD EPYC).", "Together these used 2.5 vCPU-hours."]}}